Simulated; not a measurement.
{"material": "amorphous SiO₂/largely crystalline HfO₂ with an oxide layer of 50% Ba and 50% Mg, at 10.9×10¹⁴ cations/cm²", "family": "thinner and thicker dipole layers between amorphous silica and largely crystalline hafnia", "design": {"dopant": "Ba", "codopant": "Mg", "share": 50, "cations": 12}, "added_cations_1e14_per_cm2": {"Ba": 5.44, "Mg": 5.44}, "method": "Learned potentials made this structure. NEP89 quenched the two films, and PET-MAD relaxed them, and then, with every mass set to 25 u, melted the middle of the stack at 5000 K, held it at 3200 K for 4.5 ps, cooled it to 1400 K in 9 ps and then to 100 K, and relaxed it. r²SCAN at 500 eV (PAW, Γ point, dipole correction) then relaxed it for up to 12 steps, towards 0.12 eV/Å. Atoms tagged 0 stayed where the potentials put them, and those tagged 2 moved as one body. The undoped stacks' and crystalline oxides' values were calculated beforehand in the DFT code, with the same PAW files. A threshold shift is the vacuum step of a blank, which is the same stack with a layer of HfO₂, less this stack's. The blank's layer has as many cations as this one. What HSE06 adds to the blank is taken from a blank with eight. No cell was tested for whether bonds still join the silica to the hafnia.", "check_against_measurements": "At this dose the method failed its check. With La, Al and Y, mean shifts from the blank were 0.37 V off, where predicting no shift gives 0.29, though the three came out in the measured order. From the stack with no layer, which wasn't the check's zero, they were 0.20 V off. The measured values were interpolated or scaled from other doses, and the other elements and quantities are unchecked at this one. No measured shift was compared for Ba. Measured with Mg alone, in other stacks: −0.2 V (Ritzenthaler et al., ICICDT 2015) and −0.5 V (Sato et al., VLSI Symposium 2008), both at unknown doses.", "limits": "There is no silicon channel, gate metal or fixed charge, and the layer was put at the interface by hand. The potentials have no explicit long-range electrostatics. PET-MAD's energies favour large dipoles more than r²SCAN's do, so it probably exaggerates differences between layers. The slab's free faces can set its gap. The melt's height is fixed by an assumed volume for each oxide, which the added thickness mostly repeats.", "note": "This is one small glass. Its step scatters from glass to glass by 0.6 to 1.2 V, depending on the layer, so only the mean of many is a prediction. A state's shares are as the DFT code divides it among the atoms, and another division would give other shares.", "zero_of_the_shifts": "The blank only adds HfO₂ to HfO₂, which should shift nothing, yet its vacuum step lies 0.41 ± 0.05 V from that of the stack with no layer, for an unknown cause. So the zero of these shifts is unsure by about that much, and those from the blank were mostly more negative than the measured ones.", "threshold_shift_of_all_cells_V": {"mean": -1.386, "standard_error": 0.094, "cells": 127, "mean_from_the_stack_with_no_layer": -0.976}, "r2SCAN": {"vacuum_step_hafnia_less_silica_eV": -0.543, "slab_gap_eV": 3.499, "highest_filled_state_shares": {"O": 0.95, "Si": 0.03, "Hf": 0.01, "Ba": 0.01, "Mg": 0.0}, "lowest_empty_state_shares": {"O": 0.59, "Si": 0.34, "Hf": 0.0, "Ba": 0.03, "Mg": 0.04}, "threshold_shift_V": -1.403, "largest_force_left_eV_per_angstrom": 0.139, "dopants": {"Ba": {"effective_coordination_number": 5.24, "oxygen_bond_angstrom": 2.709, "share_of_its_oxygens_on_Si": 0.64, "share_of_its_oxygens_on_Hf": 0.44}, "Mg": {"effective_coordination_number": 4.38, "oxygen_bond_angstrom": 2.024, "share_of_its_oxygens_on_Si": 0.45, "share_of_its_oxygens_on_Hf": 0.55}}, "Si_O_Si_bridges": 41, "oxygens_on_one_Si": 14, "O_O_bonds": 0}, "structure_from_the_learned_potentials": {"cell_angstrom": [10.5, 10.5, 30.0], "elements": "O O O O O Si O Si O O O O Si O Si O Si O Si O O O O Si O Si Si Si O Si O O O Si O Si Si O Si Si O O Si O O Si O Si O O O O O O O Si Si O O O O Si O O O O O O Si O O Si O O O O Hf O Hf Hf Hf Hf O O O O O O O Hf O O O O O O Hf O Hf Hf O O O O O O Hf O O O O Hf O Hf O O O Hf O Hf O O O O Hf O O O O O Hf Hf Hf O O Hf Hf O O Hf O Hf Hf Hf O Ba Mg Mg O O O Ba Ba Ba O Mg O O Mg O Ba Mg O O O Mg Ba O", "tags": "111010001010100110011111111010010001111111010010001100111010000001000010112111222221212221211121221211112122112121212222221122122212111112112112111111111111111111111111", "positions_angstrom": [[4.264, 1.705, 10.521], [2.345, 7.714, 9.914], [5.641, 6.494, 11.218], [7.817, 4.798, 7.991], [9.29, 5.118, 10.226], [1.522, 1.25, 6.24], [5.402, 3.393, 7.734], [4.64, 0.647, 6.371], [5.385, 1.513, 12.849], [2.52, 8.545, 5.42], [4.092, 4.72, 9.75], [1.077, 5.396, 6.721], [4.878, 0.549, 9.549], [9.558, 6.74, 7.952], [8.636, 4.002, 6.834], [9.074, 1.129, 8.797], [2.138, 6.99, 11.394], [3.071, 0.876, 6.126], [10.462, 2.067, 8.593], [6.026, 10.291, 14.955], [1.834, 8.15, 12.452], [7.645, 6.954, 9.584], [2.978, 2.843, 12.648], [9.845, 5.931, 11.562], [8.888, 1.091, 11.331], [0.773, 1.412, 16.592], [5.449, 1.216, 14.517], [1.106, 8.886, 6.137], [9.474, 7.518, 11.394], [4.436, 5.568, 5.739], [0.708, 10.421, 5.677], [10.436, 2.759, 12.576], [4.964, 9.688, 5.737], [10.241, 6.297, 6.532], [1.336, 2.779, 5.634], [5.569, 7.878, 12.211], [4.611, 5.288, 11.176], [5.518, 7.339, 13.714], [4.385, 2.468, 11.998], [8.18, 0.448, 9.966], [3.3, 5.939, 11.894], [0.972, 5.816, 11.367], [2.011, 4.146, 6.267], [8.54, 9.387, 9.865], [1.316, 8.785, 7.764], [4.153, 4.334, 8.218], [0.462, 2.404, 10.069], [5.995, 3.208, 6.21], [0.04, 7.7, 5.754], [4.352, 5.691, 7.36], [5.354, 7.464, 17.175], [3.938, 1.415, 15.061], [7.597, 3.036, 6.104], [9.241, 5.176, 5.865], [3.404, 10.037, 9.543], [0.032, 1.616, 11.478], [8.109, 8.07, 10.66], [9.753, 3.099, 7.576], [7.097, 8.448, 11.852], [5.626, 4.54, 5.345], [3.855, 8.33, 7.659], [4.02, 8.399, 6.029], [4.667, 7.1, 5.293], [5.421, 1.825, 5.605], [1.115, 1.322, 7.785], [6.51, 0.505, 9.961], [2.792, 3.655, 7.62], [5.012, 0.698, 7.955], [2.661, 8.774, 8.681], [3.067, 4.83, 5.225], [5.22, 3.926, 11.86], [8.626, 5.834, 8.92], [1.992, 1.833, 17.627], [9.29, 0.208, 21.055], [2.23, 1.982, 24.774], [5.432, 8.27, 20.279], [3.918, 9.472, 20.727], [5.787, 0.192, 21.156], [7.48, 8.38, 24.347], [2.228, 5.793, 23.252], [0.48, 8.381, 24.35], [0.48, 3.129, 24.349], [7.48, 6.906, 22.959], [6.117, 2.061, 17.645], [0.479, 9.631, 22.765], [9.801, 1.595, 17.285], [0.48, 1.658, 22.959], [5.731, 7.234, 24.773], [0.48, 4.381, 22.766], [5.731, 6.709, 18.912], [9.228, 9.674, 24.72], [7.44, 0.031, 19.1], [2.134, 0.25, 21.123], [3.908, 5.64, 19.039], [9.229, 1.982, 24.773], [2.348, 3.078, 21.04], [3.98, 8.379, 24.35], [7.479, 1.657, 22.959], [5.837, 1.581, 19.507], [5.729, 5.793, 23.251], [4.26, 4.237, 16.28], [2.204, 5.595, 21.126], [5.738, 5.613, 21.087], [0.937, 2.398, 15.349], [2.229, 7.233, 24.775], [9.193, 8.192, 21.099], [5.729, 0.544, 23.249], [9.23, 7.232, 24.774], [7.861, 2.536, 19.776], [6.382, 2.505, 14.962], [3.978, 4.379, 22.768], [0.562, 8.655, 17.35], [7.479, 9.63, 22.763], [0.427, 9.146, 20.671], [3.978, 9.629, 22.766], [1.318, 4.787, 18.689], [2.227, 9.674, 24.723], [2.229, 0.544, 23.25], [0.48, 6.907, 22.96], [9.23, 0.545, 23.248], [5.729, 1.984, 24.774], [5.729, 4.425, 24.725], [2.282, 7.8, 17.237], [9.936, 7.887, 15.946], [7.479, 3.129, 24.35], [3.98, 1.657, 22.96], [5.663, 3.054, 20.916], [3.979, 6.906, 22.963], [7.477, 4.38, 22.766], [2.226, 4.424, 24.726], [7.28, 4.268, 20.564], [9.23, 5.794, 23.25], [7.42, 9.196, 20.591], [9.24, 5.129, 20.785], [0.273, 2.375, 19.854], [2.282, 1.641, 19.622], [3.992, 4.342, 20.666], [9.229, 4.423, 24.723], [4.01, 0.327, 19.228], [9.236, 1.173, 19.195], [5.73, 9.675, 24.722], [0.709, 4.241, 20.548], [6.182, 3.737, 16.581], [3.98, 3.129, 24.35], [0.33, 10.176, 18.923], [7.237, 7.745, 15.548], [9.166, 6.802, 19.76], [2.778, 2.979, 14.802], [9.441, 5.373, 12.973], [3.917, 2.893, 19.153], [0.263, 7.553, 19.079], [10.248, 4.793, 15.913], [10.444, 9.371, 13.738], [4.064, 9.979, 16.754], [1.875, 4.776, 14.472], [3.076, 4.102, 17.833], [1.007, 10.323, 16.163], [7.564, 7.61, 19.171], [1.375, 4.109, 12.728], [7.581, 4.856, 15.746], [3.503, 6.535, 15.103], [2.149, 6.689, 19.176], [2.36, 8.304, 20.385], [0.996, 0.346, 11.754], [4.467, 8.942, 11.776], [2.723, 9.771, 11.553], [7.808, 3.419, 13.054], [6.712, 4.882, 18.667]]}, "structure_after_r2SCAN": {"cell_angstrom": [10.5, 10.5, 30.0], "elements": "O O O O O Si O Si O O O O Si O Si O Si O Si O O O O Si O Si Si Si O Si O O O Si O Si Si O Si Si O O Si O O Si O Si O O O O O O O Si Si O O O O Si O O O O O O Si O O Si O O O O Hf O Hf Hf Hf Hf O O O O O O O Hf O O O O O O Hf O Hf Hf O O O O O O Hf O O O O Hf O Hf O O O Hf O Hf O O O O Hf O O O O O Hf Hf Hf O O Hf Hf O O Hf O Hf Hf Hf O Ba Mg Mg O O O Ba Ba Ba O Mg O O Mg O Ba Mg O O O Mg Ba O", "tags": "111010001010100110011111111010010001111111010010001100111010000001000010112111222221212221211121221211112122112121212222221122122212111112112112111111111111111111111111", "positions_angstrom": [[4.286, 1.841, 10.305], [2.337, 7.656, 9.886], [5.456, 6.673, 11.072], [7.817, 4.798, 7.991], [9.311, 5.126, 10.213], [1.522, 1.25, 6.24], [5.402, 3.393, 7.734], [4.64, 0.647, 6.371], [5.532, 1.514, 12.494], [2.52, 8.545, 5.42], [4.032, 4.745, 9.735], [1.077, 5.396, 6.721], [4.883, 0.544, 9.535], [9.558, 6.74, 7.952], [8.636, 4.002, 6.834], [9.081, 1.133, 8.791], [2.082, 7.002, 11.398], [3.071, 0.876, 6.126], [10.462, 2.067, 8.593], [6.299, 9.973, 14.327], [1.859, 8.207, 12.407], [7.622, 6.938, 9.572], [3.06, 2.754, 12.49], [9.755, 5.972, 11.573], [8.911, 1.115, 11.31], [0.998, 0.796, 16.23], [5.619, 0.878, 14.063], [1.106, 8.886, 6.137], [9.508, 7.567, 11.289], [4.436, 5.568, 5.739], [0.708, 10.421, 5.677], [10.448, 2.878, 12.497], [4.964, 9.688, 5.737], [10.241, 6.297, 6.532], [1.336, 2.779, 5.634], [5.532, 7.983, 12.179], [4.561, 5.372, 11.13], [5.402, 7.292, 13.613], [4.471, 2.511, 11.802], [8.179, 0.462, 9.958], [3.207, 5.875, 11.901], [0.892, 5.84, 11.538], [2.011, 4.146, 6.267], [8.504, 9.398, 9.824], [1.316, 8.785, 7.764], [4.153, 4.334, 8.218], [0.474, 2.442, 10.046], [5.995, 3.208, 6.21], [0.04, 7.7, 5.754], [4.352, 5.691, 7.36], [5.603, 6.799, 16.775], [4.086, 0.905, 14.592], [7.597, 3.036, 6.104], [9.241, 5.176, 5.865], [3.391, 10.039, 9.54], [0.045, 1.671, 11.458], [8.099, 8.077, 10.622], [9.753, 3.099, 7.576], [7.108, 8.399, 11.838], [5.626, 4.54, 5.345], [3.855, 8.33, 7.659], [4.02, 8.399, 6.029], [4.667, 7.1, 5.293], [5.421, 1.825, 5.605], [1.115, 1.322, 7.785], [6.516, 0.523, 9.941], [2.792, 3.655, 7.62], [5.012, 0.698, 7.955], [2.661, 8.774, 8.681], [3.067, 4.83, 5.225], [5.232, 4.023, 11.796], [8.626, 5.834, 8.92], [2.095, 1.552, 17.196], [9.449, -0.415, 20.657], [2.365, 1.311, 24.387], [5.538, 7.627, 19.86], [4.039, 8.841, 20.325], [5.905, -0.464, 20.751], [7.615, 7.709, 23.96], [2.363, 5.122, 22.865], [0.614, 7.71, 23.963], [0.615, 2.458, 23.962], [7.615, 6.236, 22.572], [6.233, 1.377, 17.259], [0.614, 8.96, 22.378], [9.989, 0.895, 16.875], [0.615, 0.987, 22.573], [5.865, 6.564, 24.386], [0.615, 3.71, 22.38], [5.861, 6.062, 18.532], [9.362, 9.003, 24.334], [7.597, -0.654, 18.712], [2.294, -0.374, 20.746], [4.031, 4.987, 18.66], [9.363, 1.311, 24.386], [2.465, 2.4, 20.62], [4.115, 7.708, 23.964], [7.613, 0.986, 22.572], [5.924, 0.928, 19.126], [5.864, 5.122, 22.864], [4.401, 3.616, 15.983], [2.345, 4.92, 20.744], [5.87, 4.944, 20.702], [1.005, 1.542, 14.819], [2.364, 6.562, 24.389], [9.329, 7.579, 20.745], [5.863, -0.127, 22.862], [9.364, 6.562, 24.388], [7.998, 1.892, 19.363], [6.535, 2.092, 14.674], [4.112, 3.708, 22.381], [0.822, 8.109, 17.054], [7.614, 8.959, 22.377], [0.578, 8.528, 20.316], [4.112, 8.958, 22.379], [1.368, 4.214, 18.336], [2.362, 9.004, 24.337], [2.363, -0.127, 22.863], [0.614, 6.237, 22.573], [9.364, -0.126, 22.861], [5.864, 1.313, 24.387], [5.863, 3.754, 24.339], [2.486, 7.142, 16.972], [10.066, 7.616, 15.665], [7.614, 2.458, 23.963], [4.114, 0.986, 22.574], [5.805, 2.389, 20.541], [4.114, 6.235, 22.576], [7.612, 3.709, 22.379], [2.361, 3.753, 24.34], [7.415, 3.602, 20.202], [9.364, 5.123, 22.864], [7.54, 8.522, 20.208], [9.37, 4.49, 20.429], [0.369, 1.772, 19.435], [2.374, 0.985, 19.208], [4.123, 3.679, 20.282], [9.364, 3.752, 24.336], [4.104, -0.333, 18.777], [9.362, 0.519, 18.822], [5.865, 9.004, 24.336], [0.825, 3.59, 20.192], [6.296, 3.163, 16.361], [4.114, 2.458, 23.964], [0.631, 9.655, 18.601], [7.591, 6.912, 15.064], [9.339, 6.18, 19.431], [2.828, 2.414, 14.529], [9.084, 5.534, 12.92], [4.056, 2.229, 18.779], [0.4, 7.001, 18.741], [10.343, 3.883, 15.914], [10.395, 9.443, 13.719], [4.519, 9.366, 16.19], [1.876, 4.229, 14.548], [3.136, 3.444, 17.472], [1.48, 9.747, 15.971], [7.698, 6.897, 18.862], [1.528, 4.057, 12.66], [7.721, 4.308, 15.502], [3.667, 5.953, 15.009], [2.282, 6.055, 18.845], [2.492, 7.648, 20.084], [1.001, 0.408, 11.73], [4.532, 9.151, 11.751], [2.722, 9.852, 11.622], [7.812, 3.325, 12.892], [6.817, 4.195, 18.3]]}, "run_times": ["melt and quench of 2 cells with the learned potential PET-MAD, 64 runs (168 atoms): 2,081 to 5,093 s each on 4 vCPUs (AMD EPYC, Intel Xeon).", "r²SCAN relaxation, 127 runs (168 atoms): 87 to 958 s each on 16 vCPUs (AMD EPYC, Intel Xeon).", "HSE06 single point, 4 runs (168 atoms): 447 to 773 s each on 16 vCPUs (AMD EPYC, Intel Xeon)."]}